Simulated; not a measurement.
{"formula": "LaTiAsO", "space_group": "P4/nmm", "property": "Bader charges", "method": {"name": "r²SCAN, with Bader's analysis of the density", "program": "our DFT code", "known_error": "In our tests on over 100 crystals, our DFT code's and VASP's mean charges of an element differed by 0.01 e in the median, and by about 0.3 e at most, in perchlorates, where our DFT code's match a calculation with all the electrons."}, "notes": ["A Bader charge is not an oxidation state: in a salt it's usually smaller, and in an alloy it also counts how the atoms share the space.", "Our own script averages the atoms' charges, and gives any maximum of the density on a bond between two like atoms of a non-metal or metalloid to those atoms.", "Electrons between the atoms, as in an electride, count as an atom's unless the density has a maximum there."], "structure": {"origin_choice": 2, "cell": {"a": 4.141, "c": 9.151}, "sites": [["La", "2c", 0.25, 0.25, 0.3702], ["Ti", "2a", 0.75, 0.25, 0], ["As", "2c", 0.25, 0.25, 0.8342], ["O", "2b", 0.75, 0.25, 0.5]], "relaxed_in": "r²SCAN", "starting_structure": "a calculated one from the Open Quantum Materials Database"}, "values": {"mean_charges_e": {"La": 1.99, "Ti": 1.14, "As": -1.78, "O": -1.35}, "mean_basin_volumes_Å3": {"La": 20.1, "Ti": 12.9, "As": 31.7, "O": 13.7}}, "ground_state": {"method": "r²SCAN", "program": "our DFT code", "energy_above_hull_meV_per_atom": 68, "magnetic_order": "none"}, "run_times": {"this_property": ["Our DFT code, r²SCAN single point with Bader charges (8 atoms, 576 k-points): 18 s on 4 vCPUs (AMD EPYC)."]}}